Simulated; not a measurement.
{"formula": "Sr2PtP3", "space_group": "Fmmm", "property": "Bader charges", "method": {"name": "r²SCAN, with Bader's analysis of the density", "program": "our DFT code", "known_error": "In our tests on over 100 crystals, our DFT code's and VASP's mean charges of an element differed by 0.01 e in the median, and by about 0.3 e at most, in perchlorates, where our DFT code's match a calculation with all the electrons."}, "notes": ["Sites are numbered by element in the order of the structure's list, and are given only where an element's atoms differ by 0.05 e or more.", "A Bader charge is not an oxidation state: in a salt it's usually smaller, and in an alloy it also counts how the atoms share the space.", "Our own script averages the atoms' charges, and gives any maximum of the density on a bond between two like atoms of a non-metal or metalloid to those atoms.", "Electrons between the atoms, as in an electride, count as an atom's unless the density has a maximum there.", "The values leave out spin–orbit coupling."], "structure": {"cell": {"a": 8.785, "b": 8.943, "c": 13.67}, "sites": [["Sr", "8f", 0.25, 0.25, 0.25], ["Sr", "8g", 0.2356, 0, 0], ["Pt", "8i", 0, 0, 0.3261], ["P", "8i", 0, 0, 0.1581], ["P", "16m", 0, 0.2204, 0.42]], "relaxed_in": "r²SCAN", "starting_structure": "a calculated one from the Alexandria database"}, "values": {"mean_charges_e": {"Sr": 1.45, "Pt": -0.89, "P": -0.67}, "charges_of_unlike_sites_e": {"P1": -0.7, "P2": -0.65}, "mean_basin_volumes_Å3": {"Sr": 18.4, "Pt": 26.3, "P": 23.7}}, "ground_state": {"method": "r²SCAN", "program": "our DFT code", "energy_above_hull_meV_per_atom": 114, "magnetic_order": "none"}, "run_times": {"this_property": ["Our DFT code, r²SCAN single point with Bader charges (12 atoms, 360 k-points): 8 s on 16 vCPUs (AMD EPYC)."]}}